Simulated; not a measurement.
{"formula": "La2RhB10", "space_group": "Pbam", "property": "relaxed structure and formation energy", "method": {"name": "r²SCAN", "program": "dft", "known_error": "On alloys and other crystals with few anions or none in our tests, it missed measured formation enthalpies by 0.05 eV per atom and volumes by 1.5% on average. Its competing phases and elements may have used one too. Put on one zero, their energies agreed within 0.13 meV per atom in nine of ten, but about one magnetic run in fifty ended in another state."}, "notes": ["A learned potential took the relaxation's first steps, and DFT finished it. No distortion of lower symmetry was looked for, except any that an order of spins or orbitals brings, so the crystal may be unstable against one.", "The hull is built from a list of measured and predicted phases of these elements, in the same method. Most of those were relaxed by a learned potential and then loosely by DFT, which in a few left the potential's cell as it was.", "In our tests the cohesive energies of 22 transition metals missed by 0.4 eV per atom on average, and a compound carries its elements' errors in proportion.", "The states at the Fermi level are averaged over about 0.1 eV.", "A label such as B1 counts that element's sites, in the structure's order.", "The formation energy is relative to double hcp La, fcc Rh and α-rhombohedral B.", "Our list of phases has no other structure of this formula, so none was compared."], "values": {"formation_energy_eV_per_atom": -0.66, "energy_above_hull_meV_per_atom": 0, "cohesive_energy_eV_per_atom": 6.45, "band_gap_eV": 0.0, "states_at_fermi_level_per_eV_per_atom": 0.18, "unenhanced_sommerfeld_coefficient_mJ_per_K2_per_mol_of_atoms": 0.42, "density_g_per_cm3": 5.76, "volume_Å3_per_atom": 10.84, "magnetic_order": "none", "dimensions_of_bonding": 3, "is_polar": false, "nearest_neighbours_Å": {"B–B": 1.7, "Rh–B": 2.24, "La–B": 2.96}, "neighbours": {"La": "20 B at 2.96 to 3.07 Å, 2 Rh at 3.12 Å and 3 La (1 at 3.91 and 2 at 3.93 Å)", "Rh": "8 B (6 at 2.24 and 2 at 2.25 Å) and 4 La at 3.12 Å", "B1": "4 B (1 at 1.70, 1 at 1.76 and 2 at 1.79 Å), 1 Rh at 2.24 Å and 4 La (2 at 3.00 and 2 at 3.04 Å)", "B2": "4 B (1 at 1.71, 1 at 1.77 and 2 at 1.80 Å), 1 Rh at 2.25 Å and 4 La (2 at 2.99 and 2 at 3.03 Å)", "B3": "5 B (1 at 1.70, 1 at 1.76 and 3 at 1.77 Å) and 4 La (2 at 3.00 and 2 at 3.01 Å)", "B4": "4 B at 1.70 to 1.80 Å, 1 Rh at 2.24 Å and 4 La at 2.96 to 3.07 Å"}, "lowest_mixture_of_other_formulas": [{"formula": "LaB6", "space_group": "Pm-3m", "share_of_atoms": 0.808, "formation_energy_eV_per_atom": -0.628, "structure_is_from": "the Materials Project"}, {"formula": "LaRh2B2", "space_group": "Fddd", "share_of_atoms": 0.192, "formation_energy_eV_per_atom": -0.759, "structure_is_from": "OQMD"}], "energy_above_that_mixture_meV_per_atom": -7}, "structure": {"cell": {"a": 5.774, "b": 11.515, "c": 4.241}, "sites": [["La", "4g", 0.2072, 0.3655, 0], ["Rh", "2b", 0, 0, 0.5], ["B", "4h", 0.0561, 0.1923, 0.5], ["B", "4h", 0.1197, 0.5436, 0.5], ["B", "4h", 0.139, 0.6969, 0.5], ["B", "8i", 0.2168, 0.1175, 0.2009]], "relaxed_in": "r²SCAN", "before_relaxation": {"source": "a guess, made by putting other elements into another crystal's structure, and relaxing or resizing it with learned potentials", "space_group": "Pbam", "cell": {"a": 5.745, "b": 11.454, "c": 4.236}, "sites": [["La", "4g", 0.2064, 0.3668, 0], ["Rh", "2b", 0, 0, 0.5], ["B", "4h", 0.0519, 0.1925, 0.5], ["B", "4h", 0.1203, 0.5437, 0.5], ["B", "4h", 0.1434, 0.6964, 0.5], ["B", "8i", 0.2146, 0.1183, 0.2008]]}}, "notes_on_the_results": {"notes": ["The relaxed crystal is itself among the listed phases, one built by analogy with a form of Pr₂RhB₁₀.", "No lower state came from starting with parallel or opposed spins."]}, "run_times": {"relaxation_and_ground_state": ["The learned potential PET-MAD, first guess at the structure, which DFT may not use (26 atoms): 11 s on 4 vCPUs (AMD EPYC).", "r²SCAN single point, 3 runs (26 atoms): from 17 s (126 k-points, light settings) to 30 s (32 k-points, spin-polarised) on 4 vCPUs (AMD EPYC), summing to 65 s.", "r²SCAN single point, 9 runs: from 7 s (26 atoms, 144 k-points, light settings) to 26 s (52 atoms, 72 k-points, spin-polarised, light settings) on 16 vCPUs, summing to 2.3 min.", "r²SCAN relaxation (26 atoms, 140 k-points, 5 steps): 13 s on 16 vCPUs (AMD EPYC).", "r²SCAN single point with band energies (26 atoms, 180 k-points, bands at 156 k-points): 18 s on 16 vCPUs (AMD EPYC).", "Together these used 50 vCPU-minutes."]}}